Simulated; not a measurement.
{"formula": "Sr2PdPtN", "space_group": "P4/mmm", "property": "plasma frequency and Fermi velocity", "method": {"name": "r²SCAN", "program": "The DFT code and BoltzTraP2 26.3.1", "known_error": "In our tests on 28 metals, its plasma frequencies missed the measured ones by 13% in the median and were mostly too high, most of all in the magnets Fe and FeSn, at 1.7 and 2.6 times the measured."}, "notes": ["BoltzTraP2 interpolated the bands from 184 irreducible k-points. The sums over the Fermi surface are at 300 K, without spin–orbit coupling. The plasma frequency is Drude's, unscreened. All electrons are taken to have one mean free path λ, which isn't calculated. Correlations that make electrons heavier are left out."], "caution": "Some of these results are doubtful; see the notes after them.", "structure": {"cell": {"a": 5.366, "c": 3.801}, "sites": [["Sr", "2e", 0, 0.5, 0.5], ["Pd", "1a", 0, 0, 0], ["Pt", "1c", 0.5, 0.5, 0], ["N", "1d", 0.5, 0.5, 0.5]], "relaxed_in": "r²SCAN", "starting_structure": "a calculated one from the Alexandria database"}, "values": {"plasma_frequency_eV": 3.98, "rms_fermi_velocity_1e5_m_per_s": 6.95, "resistivity_times_mean_free_path_1e-16_ohm_m2": 22.3, "lowest_plasma_frequency_eV": 1.72, "highest_plasma_frequency_eV": 6.46, "resistivity_times_mean_free_path_along_best_axis_1e-16_ohm_m2": 8.8, "resistivity_times_mean_free_path_along_worst_axis_1e-16_ohm_m2": 96.5}, "ground_state": {"method": "r²SCAN", "program": "dft", "energy_above_hull_meV_per_atom": 84, "magnetic_order": "none"}, "notes_on_the_results": {"notes": ["The plasma frequency is 1.72 eV in the ab plane and 6.46 along c, with a root mean square of 3.98. On their own k-mesh, these sums have 0.28 states per eV and atom at the Fermi level.", "The resistivity times λ is 96.5 × 10⁻¹⁶ Ω m² in the ab plane and 8.80 along c, with a harmonic mean of 22.3.", "Its free electrons move almost only along one direction. Such a metal often opens a gap by a Peierls distortion, which needs a larger cell or less symmetry than the relaxation allows."]}, "run_times": {"this_property": ["r²SCAN single point with band energies, 3 runs (5 atoms, 432 k-points): from 11 s (bands at 80 k-points) to 48 s (bands at 320 k-points) on 4 vCPUs, summing to 75 s.", "BoltzTraP2, band interpolation and Boltzmann transport, 2 runs (5 atoms, 5 bands): 10 s (184 irreducible k-points) and 11 s (80 irreducible k-points) on 4 vCPUs (AMD EPYC).", "Together these used 6.4 vCPU-minutes."]}}